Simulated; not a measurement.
{"formula": "BaGaAlSe4", "space_group": "P4/nbm", "property": "lattice thermal conductivity", "of": {"temperature_K": 300}, "method": {"name": "the phonons' Boltzmann equation with three-phonon, four-phonon and isotope scattering, and wave-like tunnelling between branches, on forces from r²SCAN+rVV10", "program": "The DFT code, phono3py 4.13 and FourPhonon 1.3, with our own scripts for the force constants", "known_error": "In our test of r²SCAN near 300 K on 44 crystals that are bonded in three dimensions, it lay typically 13% above single crystals' measured values and 50% above polycrystals', and one in ten was off by a factor of 2."}, "notes": ["The crystal is taken as perfectly ordered, and any mixing of its elements on one kind of site, as in a solid solution, would usually lower the conductivity, and greatly if their masses differ widely.", "The conductivity is a mean over directions, for the perfect lattice as it is at 0 K, whether or not that survives to this temperature.", "The force constants were fitted to the forces in 72 randomly displaced supercells, with Born charges found by perturbation theory with r²SCAN.", "The strongest bonds set the cubic forces' share, which says little of a loosely held atom.", "The carriers' medians are weighted by the heat that each mode carries, and that of the free path needn't be the product of the other two. These medians follow whichever modes still carry the heat, so more scattering can raise them.", "The carriers' speed along a direction is only its part that way, and the figures that name no direction are of the mean.", "Branches are counted from the lowest at each wavevector.", "The phonons' mesh has 539 wavevectors, and a listed mode's share of the heat is that of all its equivalent wavevectors together. The modes nearest Γ also stand for the longer waves that the mesh misses, so their shares, and those of the lowest frequencies, depend on the mesh.", "Tunnelling between branches is in the conductivity, and is left out of the shares of the heat and of the medians.", "Wavevectors q are in the reciprocal axes of the conventional cell.", "The remaining notes are on the crystal's structure and ground state.", "The gap in r²SCAN+rVV10 is typically 20 to 30% too narrow, by our tests."], "caution": "Some of these results are doubtful; see the notes after them.", "values": {"conductivity_W_per_m_K": 2.8, "conductivity_by_axis_W_per_m_K": {"a": 1.8, "b": 1.8, "c": 4.7}, "isotopically_pure_conductivity_W_per_m_K": 2.8, "conductivity_in_100_nm_grains_W_per_m_K": 2.0, "conductivity_by_axis_within_one_100_nm_grain_W_per_m_K": {"a": 1.3, "b": 1.3, "c": 3.3}, "frequency_below_which_heat_is_carried_in_100_nm_grains_cm-1": {"50%": 56, "90%": 145}, "percent_of_heat_by_the_lowest_three_branches_in_100_nm_grains": 39, "lattice_thermal_diffusivity_mm2_per_s": 2.0, "isochoric_heat_capacity_MJ_per_m3_K": 1.36, "heat_carriers": {"median_free_path_nm": 21, "median_speed_km_per_s": 1.8, "median_lifetime_ps": 12, "percent_of_heat_capacity_that_carries_half_the_heat": 2.0}, "heat_carriers_along_the_best_direction": {"median_speed_km_per_s": 1.6, "median_lifetime_ps": 10, "percent_of_heat_capacity_that_carries_half_the_heat": 1.8}, "heat_carriers_along_the_worst_direction": {"median_speed_km_per_s": 1.2, "median_lifetime_ps": 16, "percent_of_heat_capacity_that_carries_half_the_heat": 0.71}, "frequency_below_which_heat_is_carried_cm-1": {"50%": 41, "90%": 130}, "percent_of_heat_by_frequency_cm-1": {"0 to 20": 14, "20 to 40": 34, "40 to 60": 16, "60 to 80": 10, "80 to 100": 9, "100 to 120": 4, "120 to 140": 5, "140 to 160": 4, "over 160": 4}, "percent_of_heat_by_branch": {"1": 16, "2": 19, "3": 17, "4": 9, "5": 3, "6": 2, "7 to 42": 33}, "modes_that_carry_the_most_heat": [{"branch": 3, "at": "q = (0, 0, 1/11)", "equivalent_wavevectors": 2, "frequency_cm-1": 21, "speed_km_per_s": 4.2, "lifetime_ps": 160, "percent_of_heat": 6.1}, {"branch": 3, "at": "q = (1/7, 0, 1/11)", "equivalent_wavevectors": 8, "frequency_cm-1": 27, "speed_km_per_s": 3.5, "lifetime_ps": 31, "percent_of_heat": 3.5}, {"branch": 2, "at": "q = (1/7, 0, 1/11)", "equivalent_wavevectors": 8, "frequency_cm-1": 18, "speed_km_per_s": 2.2, "lifetime_ps": 54, "percent_of_heat": 2.4}, {"branch": 2, "at": "q = (1/7, 0, 0)", "equivalent_wavevectors": 4, "frequency_cm-1": 12, "speed_km_per_s": 1.9, "lifetime_ps": 100, "percent_of_heat": 2.2}, {"branch": 3, "at": "q = (1/7, 0, 0)", "equivalent_wavevectors": 4, "frequency_cm-1": 20, "speed_km_per_s": 3.3, "lifetime_ps": 34, "percent_of_heat": 2.1}, {"branch": 2, "at": "q = (1/7, 1/7, 1/11)", "equivalent_wavevectors": 8, "frequency_cm-1": 21, "speed_km_per_s": 2.1, "lifetime_ps": 58, "percent_of_heat": 2.0}, {"branch": 1, "at": "q = (1/7, 0, 0)", "equivalent_wavevectors": 4, "frequency_cm-1": 10, "speed_km_per_s": 1.7, "lifetime_ps": 120, "percent_of_heat": 2.0}, {"branch": 1, "at": "q = (1/7, 0, 1/11)", "equivalent_wavevectors": 8, "frequency_cm-1": 14, "speed_km_per_s": 1.9, "lifetime_ps": 60, "percent_of_heat": 1.9}], "heat_capacity_weighted_anharmonic_linewidth_percent_of_frequency": 1.3, "cubic_forces_at_classical_thermal_displacements_percent_of_harmonic": 18, "four_phonon_percent_of_heat_carrying_phonons_scattering": 7, "tunnelling_percent_of_conductivity": 4}, "structure": {"origin_choice": 2, "cell": {"a": 8.032, "c": 6.203}, "sites": [["Ba", "2a", 0.25, 0.25, 0], ["Ga", "2d", 0.75, 0.25, 0.5], ["Al", "2c", 0.75, 0.25, 0], ["Se", "8m", 0.0876, 0.9124, 0.2482]], "relaxed_in": "r²SCAN+rVV10", "starting_structure": "a calculated one, made by putting other elements into a structure from the Materials Project or the Crystallography Open Database and relaxing it with the learned potential PET-OMat"}, "ground_state": {"method": "r²SCAN+rVV10", "program": "dft", "energy_above_hull_meV_per_atom": 6, "magnetic_order": "none"}, "notes_on_the_results": {"notes": ["The conductivity would be 8% higher without four-phonon scattering, and 1% lower in the relaxation-time approximation.", "Our own correction for the longest sound waves, which phono3py's mesh samples poorly, gives 10% of the conductivity.", "The grains' walls are taken to scatter every phonon. The conductivity in grains includes 0.10 W/(m K) of tunnelling, which was calculated again with the walls' scattering added to the modes' widths. The values by axis within one grain include tunnelling.", "Tunnelling isn't calculated again for the mean values without four-phonon scattering and with one isotope of each element, but is held at 0.10 W/(m K).", "By the fitted force constants, the lowest optical mode at Γ is 33 cm⁻¹, with 72% of its kinetic energy on Ba and 28% on Se; and the lowest mode of the waves that double the cell, at X, is 33 cm⁻¹, with 53% of its kinetic energy on Se, 30% on Ba and 12% on Ga. Under 40 cm⁻¹ the fit can be off by tens of cm⁻¹, and can hide a weak instability. A mode can be low because its atoms are heavy, so these shares needn't show which atom is held most loosely.", "A separate calculation of its harmonic spectrum, by frozen waves, found no imaginary mode at its own wavevectors."]}, "run_times": {"this_property": ["Drawing of randomly displaced supercells: 1 s on 4 vCPUs (AMD EPYC).", "r²SCAN+rVV10 single point, 76 runs: from 9 s (56 atoms, 4 k-points) to 44 s (70 atoms, 12 k-points) on 16 vCPUs (AMD EPYC), summing to 22 min.", "r²SCAN DFPT permittivity and Born charges with their ground state (14 atoms, 48 k-points, further k-points of its own for the field's response): 17 s on 16 vCPUs (AMD EPYC).", "phono3py and FourPhonon, phonon Boltzmann transport with three-phonon scattering and randomly sampled four-phonon processes, after a fit of force constants to given forces (14 atoms, 539 three-phonon q-points): 2.2 min on 16 vCPUs (Intel Xeon).", "Together these used 6.4 vCPU-hours."]}}